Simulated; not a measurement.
{"formula": "BaPtSb", "space_group": "P-6m2", "property": "electron–phonon coupling and superconductivity", "method": {"name": "Harmonic phonons and their coupling to the electrons by linear response in PBEsol, with spin–orbit coupling, and then the isotropic Eliashberg equations, with an assumed μ* of 0.13, the conventional value (arXiv:cond-mat/9604124), which we take at the phonons' root mean square energy", "program": "dft", "known_error": "In our tests on 11 heavy superconductors it gave 0.4 to 3.4 times the measured transition temperatures, and typically 0.8 times."}, "notes": ["The mesh of phonons stands for a supercell 14 Å wide. The electrons' smearing of 0.4 eV, with which the phonons were calculated, can hide a weak charge-density wave. For the sums over the Fermi surface, the phonons and their coupling were interpolated onto a much denser mesh.", "Our own script gets the gap at 0 K, which is Δ and not 2Δ, from the isotropic transition by Mitrović's fit, the coherence length from that gap, and the penetration depth from λ and the plasma energy, as means over directions for a crystal without defects.", "It's in PBEsol since the DFT code's linear response in r²SCAN doesn't take spin–orbit coupling."], "caution": "Some of these results are doubtful; see the notes after them.", "values": {"electron_phonon_coupling_lambda": 0.87, "lambda_by_the_element_that_moves": {"Ba": 0.26, "Pt": 0.31, "Sb": 0.29}, "three_lowest_branches_share_of_lambda_percent": 69, "most_strongly_coupled_share_of_the_zone_that_gives_half_of_lambda_percent": 41, "superconducting_temperature_K": 3.5, "superconducting_temperature_at_other_mu_star_K": {"0.10": 4.4, "0.16": 2.8}, "superconducting_temperature_anisotropic_K": 3.7, "superconducting_temperature_by_mcmillans_formula_K": 3.7, "superconducting_temperature_by_allen_and_dynes_formula_K": 3.9, "superconducting_gap_meV": 0.57, "gap_spread_percent": 40, "london_penetration_depth_nm": 65, "coherence_length_nm": 99, "sommerfeld_coefficient_with_phonon_enhancement_mJ_per_K2_per_mol_of_formula_units": 10, "states_of_both_spins_at_fermi_level_per_eV_per_atom": 0.76, "plasma_energy_eV": 4.2, "root_mean_square_fermi_speed_1e6_m_per_s": 0.5, "coupling_weighted_logarithmic_mean_phonon_energy_meV": 7.0, "coupling_weighted_root_mean_square_phonon_energy_meV": 8.8, "lambda_times_mean_square_phonon_energy_meV2": 67, "phonon_energy_below_which_half_of_lambda_lies_meV": 6.2, "highest_phonon_energy_meV": 23}, "measured": ["The measured superconducting critical temperature is 1.64 K, by heat capacity, on single crystals (Kudo et al., arXiv:1809.00756, 2018).", "The measured Sommerfeld coefficient is 6.86 mJ/K² per mole of formula units, by heat capacity, on single crystals (Kudo et al., arXiv:1809.00756, 2018).", "A measured coefficient includes the enhancement of the electrons' mass by phonons and by spin fluctuations.", "Measured: Sommerfeld coefficient 2.29 mJ/(K² mol of atoms) (by heat capacity, on single crystals)."], "structure": {"cell": {"a": 4.554, "c": 4.896}, "sites": [["Ba", "1a", 0, 0, 0], ["Pt", "1d", "1/3", "2/3", 0.5], ["Sb", "1f", "2/3", "1/3", 0.5]], "relaxed_in": "r²SCAN+rVV10", "starting_structure": "a calculated one from the Materials Project"}, "ground_state": {"method": "r²SCAN+rVV10", "program": "dft", "energy_above_hull_meV_per_atom": 0, "magnetic_order": "none"}, "notes_on_the_results": {"notes": ["The values aren't for the structure given, but for the one to which it relaxes again in PBEsol without dispersion forces or spin–orbit coupling, where its volume is 1.8% smaller.", "The density of states is averaged over much less than 0.1 eV, and a mean over that range differs from it.", "The anisotropic transition temperature is from equations that let the gap vary over the Fermi surface, and follow the density of states away from the Fermi level. At a quarter of that temperature, the middle 90% of the states at the Fermi level have gaps of 0.49 to 0.72 meV, a spread of 40% of their mean.", "With an eighth of the points on the mesh for the Fermi surface, λ comes out 4% higher, and the transition 0.3 K higher. The full mesh's density of states is within 3% of the converged one. The phonons' own mesh wasn't refined. The phonons were calculated directly at none of the wavevectors that would double the primitive cell, so an instability there could be missed.", "The remaining notes are on the crystal's structure and ground state.", "Only estimates put some other structures of this formula higher, so one may still be lower. They rest partly on a stored DFT result in the DFT code's r²SCAN, shifted by a fit to the scale of the DFT code's r²SCAN+rVV10, and partly on a structure that a learned potential relaxed, and DFT didn't."]}, "run_times": {"this_property": ["PBEsol single point (3 atoms, 5×5×5 k-mesh): 4 s on 4 vCPUs (AMD EPYC).", "PBEsol relaxation, 2 runs (3 atoms, 5 steps): 9 s (8×8×8 k-mesh) and 17 s (3,150 k-points) on 4 vCPUs (AMD EPYC).", "PBEsol+SOC DFPT electron–phonon coupling with its ground state, Boltzmann resistivity and Eliashberg equations (3 atoms, 9×9×9 k-mesh, 3×3×3 q-mesh, 22×22×22 fine k- and q-mesh): 23 min on 60 vCPUs (Intel Xeon).", "Together these used 23 vCPU-hours."]}}